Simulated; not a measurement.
{"material": "amorphous Ti₆₈Zr₃₂ oxide", "nominal_atomic_percent": {"O": 66.67, "Ti": 22.67, "Zr": 10.67}, "how_its_cells_were_made": "The learned potential PET-MAD-S 1.6 cooled 6 melts of about 102 atoms (starting temperature 3400 to 4100 K) at 74 to 90 K/ps, with its pressure corrected to DFT's, to 45% of their starting temperature, and then to 300 K in a few ps. VASP, in r²SCAN+rVV10 without spin, then relaxed each glass's atoms and volume at 0 K. Springs kept the hot anions from pairing. So fast a quench leaves more disorder than a real glass has, and the composition may really crystallise or unmix.", "cell": "Number 5 of 6. One cell's values scatter about the glass's.", "atoms_in_the_cell": {"O": 68, "Ti": 23, "Zr": 11}, "structure": {"method": "A learned potential's quench, last relaxed in r²SCAN+rVV10 by our DFT code.", "cubic_cell_side_angstrom": 10.654, "positions_angstrom": {"O": [[2.63, 1.98, 8.31], [0.74, 4.98, 6.08], [7.88, 3.73, 5.08], [8.82, 1.13, 10.39], [9.44, 3.61, 2.09], [2.8, 0.44, 3.02], [0.46, 3.58, 8.64], [5.73, 7.77, 0.33], [4.38, 10.51, 1.1], [5.06, 5.86, 4.02], [7.91, 1.74, 3.04], [7.55, 7.91, 6.89], [7.19, 9.36, 2.12], [3.29, 8.21, 0.17], [10.03, 0.74, 4.66], [6.76, 4.34, 2.97], [4.64, 8.65, 3.0], [1.32, 3.84, 0.64], [8.87, 5.99, 4.86], [5.7, 0.52, 3.83], [9.08, 4.37, 7.25], [0.41, 9.19, 8.64], [1.37, 0.1, 6.72], [0.44, 5.37, 3.26], [5.11, 2.63, 2.35], [2.22, 8.14, 3.41], [7.06, 7.47, 4.09], [9.73, 6.96, 7.64], [9.73, 9.42, 6.52], [8.29, 6.01, 1.29], [0.88, 7.08, 1.4], [7.18, 4.97, 8.46], [7.89, 2.45, 8.45], [4.1, 3.36, 10.11], [2.15, 2.68, 5.5], [5.22, 8.88, 5.48], [6.68, 3.5, 0.23], [10.41, 0.81, 1.95], [9.65, 8.09, 3.17], [5.22, 8.6, 8.2], [9.94, 1.75, 7.0], [7.19, 1.64, 5.9], [1.3, 9.69, 0.52], [5.03, 3.15, 4.91], [4.41, 5.43, 1.48], [4.35, 0.63, 6.55], [2.87, 3.89, 3.15], [5.09, 5.77, 9.32], [2.72, 8.75, 6.0], [0.47, 1.16, 9.69], [2.54, 5.95, 9.98], [5.54, 3.21, 7.68], [10.58, 3.13, 4.47], [6.49, 5.37, 6.18], [7.83, 9.86, 4.85], [3.2, 9.95, 8.76], [10.49, 6.24, 9.96], [5.57, 0.85, 9.49], [9.2, 4.09, 10.27], [3.05, 4.41, 7.57], [2.6, 5.86, 4.89], [7.17, 9.58, 9.9], [7.89, 7.13, 9.39], [0.37, 7.69, 5.28], [1.71, 7.25, 7.85], [4.22, 6.68, 6.65], [7.96, 10.56, 7.77], [9.46, 8.98, 10.65]], "Ti": [[6.95, 5.6, 4.43], [10.31, 0.01, 0.34], [1.79, 0.41, 8.53], [0.57, 1.57, 5.79], [7.28, 3.64, 6.97], [8.57, 0.4, 6.04], [4.22, 9.53, 6.85], [5.64, 3.93, 9.46], [9.09, 5.73, 8.78], [4.22, 6.53, 0.1], [2.52, 5.93, 6.81], [4.61, 4.36, 2.93], [1.64, 4.29, 4.38], [6.34, 9.26, 3.68], [4.45, 0.98, 2.56], [9.71, 2.62, 9.17], [9.72, 4.54, 5.55], [7.84, 4.24, 1.36], [0.95, 8.67, 6.75], [7.32, 0.8, 9.29], [0.55, 7.26, 3.3], [9.64, 1.97, 3.09], [6.55, 2.31, 4.24]], "Zr": [[10.65, 5.13, 1.1], [8.88, 8.05, 5.18], [3.9, 7.53, 4.58], [8.83, 8.76, 8.43], [2.77, 9.38, 1.93], [6.1, 6.74, 7.68], [1.28, 7.74, 10.02], [3.89, 2.55, 6.63], [2.26, 3.88, 9.53], [5.02, 9.58, 10.0], [7.73, 8.01, 0.75]]}}, "density": {"method": "The volume that VASP's r²SCAN+rVV10 gave after the learned potential's quench.", "known_error": "It was 4% from the measured density (root mean square) in 45 oxide glasses and dense films.", "g_per_cm3": 4.38}, "thermal_conductivity": {"method": "Calculated by the harmonic theory of Allen and Feldman, in r²SCAN+rVV10 without spin, by our plane-wave PAW DFT code. That relaxed the cell's atoms again at its volume, to 0.003 eV/Å, and found its force constants by perturbation theory, at 500 eV and Γ. They were interpolated to 4×4×4 wavevectors, with the long-ranged forces of the Born charges. A mode's diffusivity sums its couplings to the others by the heat flux, and we gave that sum's delta function a Gaussian's standard deviation of 1.2 meV, which is four spacings of the lower half of the modes. The modes have Bose–Einstein statistics, and the structure is frozen at every temperature. Anharmonicity, the long free paths of sound waves, any electrons' heat and a film's interfaces are left out.", "known_error": "It usually reads low, and it failed its check on films. For about 55 bulk oxide glasses at room temperature, it gave a median 0.8 of the measured value, and 0.65 to 1.1 for eight in ten. About a quarter of those were measured as diffusivities, which we multiplied by our own heat capacities. For 19 oxide and nitride films the median was 0.8 too, but that range was 0.5 to 1.6, and it predicted the changes between one laboratory's films no better than assuming none. In–Zn and In–Ga–Zn oxides read 0.45 to 0.75, and no oxide of Hf or Zr could be checked. Other temperatures are nearly unchecked, and the cold values can be much lower still, as Si₃N₄'s was at 100 K.", "at_300_k_w_per_m_k": 1.07, "along_x_y_and_z_at_300_k_w_per_m_k": [1.14, 1.1, 0.976], "by_temperature_w_per_m_k": {"100 K": 0.478, "150 K": 0.703, "200 K": 0.869, "250 K": 0.988, "300 K": 1.07, "400 K": 1.18, "500 K": 1.24, "600 K": 1.28}}, "dielectric_response": {"method": "Perturbation theory in r²SCAN+rVV10 by our DFT code, on a shifted 2×2×2 mesh, with the ions' part from the harmonic modes at Γ. One soft mode can dominate that part in a cell.", "known_error": "These weren't themselves checked against measurements. In 356 oxide cells both constants were a median 2% above those of a method in VASP, whose static constant erred by about 25% against measured oxides. That one was 1.6 to 1.8 times too high for five of nine films with much La or Zr, and only 0.4 to 0.6 of the four highest measured constants, those of Nb₂O₅, SrTa₂O₆, LaLuO₃ and a bismuth borate.", "electronic_dielectric_constant": 5.18, "static_dielectric_constant": 26.0, "mean_born_charges_e": {"O": -2.6, "Ti": 5.08, "Zr": 5.43}}, "run_times": ["r²SCAN+rVV10 relaxation, perturbation theory with a field and Allen–Feldman sums in our DFT code (102 atoms): 652 s on 16 vCPUs (AMD EPYC)."]}